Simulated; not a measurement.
{"material": "a (110) superlattice of perovskite SrTiO₃ and BaZrO₃, with 2 and 2 planes of cations in turn, stress-free", "wanted": "its permittivity, soft modes and gap, as a capacitor's dielectric", "series": ["a (110) superlattice of perovskite SrTiO₃ and another oxide, with 2 and 2 planes of cations in turn, stress-free: that oxide changes", "a (hkl) superlattice of perovskite SrTiO₃ and BaZrO₃, with 2 and 2 planes of cations in turn, stress-free: the layers' plane changes", "a (110) superlattice of perovskite SrTiO₃ and BaZrO₃, stress-free: the number of planes of each changes"], "method": "Plane-wave PAW DFT in VASP 6.6.1 (a patched build, r10), at 0 K and without spin, in a neutral periodic cell, Sr₄Ba₄Ti₄Zr₄O₂₄. It has a cutoff of 600 eV, mostly the GW potentials, a correction for Pulay stress, and 8 k-points, moved a quarter of a step off Γ. The learned potential PET-MAD searched for distortions from 34 shaken starts, and PBEsol relaxed its lowest 3 minima and went on from the lowest. Each functional relaxed the atoms and the lattice itself, and went on downhill wherever a vibration at Γ was unstable, alone or with a strain, whose stiffness was taken from the learned potential. So only distortions with this cell's period were tried. Force constants are by central differences: along all 117 directions in PBEsol, and along the soft and polar ones (25 in r²SCAN+rVV10 and 25 in the LDA) in the others, with PBEsol's between the rest. Optical permittivities and Born charges are by perturbation theory, which VASP doesn't have for meta-GGAs. So each permittivity that is labelled r²SCAN+rVV10 has that functional's structure and forces, but PBEsol's optical part and Born charges on that structure. For fields of 1 MV/cm, the atoms are relaxed at fixed strain under the field's forces on their zero-field Born charges, with the symmetry that the field leaves. Gaps are on a finer mesh through Γ. A hybrid's is for the r²SCAN+rVV10 structure, as PBEsol's gap there plus the hybrid's change from it on a coarse mesh. The dielectric-dependent hybrid is PBE0 with its share of exact exchange set to 1 over PBEsol's mean optical permittivity there.", "definitions": "Permittivities are relative and at fixed strain, for one domain with classical ions at 0 K, and have no part from moving walls, hopping defects or carriers. a, b and c are the conventional axes of the ideal perovskite structure, as this cell deforms them. Where it shears them, values along a, b and c are along the three perpendicular directions that lie nearest to them. A mean is a third of the trace. A numerical range is for every force constant being 0.1 eV/Å² stiffer or softer, and a permittivity is given as over a value where a direction that carries a dipole is too flat to resolve. The permittivity between two fields is the change in electric displacement over the change in field, each applied to the relaxed cell. An axis's soft mode is the lowest transverse vibration that gives at least a tenth of the ions' permittivity along it, or else the one that gives most. Where several give about a tenth, a slight change in the forces can change which that is. A negative frequency is an imaginary one. A polar distortion is one that allows a polarisation which the ions on their ideal sites wouldn't, and may be only a dopant's off-centring. Shifts are from the nearest ideal sites, less the anions' mean shift. Their polarisation has no part from the electrons, and includes that of the atoms that move around a dopant or vacancy, which isn't ferroelectricity. Space groups hold within 0.012 Å, and coordinations are Hoppe's effective ones. A cell's framework is the bonds of the cations on Ti's sites, up to 1.3 times each one's mean length. The cell counts as its phase while it keeps most of the ideal framework's bonds, gains few others, and keeps roughly its shape, so it may be tilted, distorted, or rebuilt around a dopant.", "known_errors": ["Against measurements, where the first method is judged by marks that were set beforehand. In these checks alone, a cell with any polar distortion counts as having a 1/ε of 0, since none of the measured crystals is ferroelectric.", "1/ε of titanates and KTaO₃ at room temperature, in r²SCAN+rVV10, PBEsol and the LDA: 5 values are off by a mean 46%, 61% and 32%, or with signs −43%, −61% and −12% (mark 20%). That misses. Scored again afterwards, with each polar cell's own permittivity: 5 values are off by a mean 36%, 42% and 32%, or with signs −33%, −41% and −12%.", "1/ε of rutile, titanates and BaZrO₃ under 50 K, in r²SCAN+rVV10, PBEsol and the LDA: 6 values are off by a mean 32%, 49% and 31%, or with signs −27%, −49% and −2.7% (mark 20%). That misses.", "1/ε between undoped oxides or their axes, in r²SCAN+rVV10, PBEsol and the LDA: 20 changes are off by 23%, 24% and 26% of their mean size (mark 50%); the sign is right in 20, 20 and 20 of 20 (mark 80%). That passes. Scored again afterwards, with each polar cell's own permittivity: 20 changes are off by 24%, 26% and 26% of their mean size; the sign is right in 20, 19 and 20 of 20.", "Whether a crystal, alloy or strained film is ferroelectric when cold, in r²SCAN+rVV10, PBEsol and the LDA: it's right in 17, 15 and 17 of 19 (mark 80%). That passes.", "SrTiO₃'s permittivity between ±1 MV/cm at room temperature, from a fit that is probably extrapolated, and which of two directions in rutile a field lowers more, in r²SCAN+rVV10, PBEsol and the LDA: 1 value is off by 39%, 54% and 17%, or with signs 39%, 54% and 17% (mark 30%); the sign is right in 1, 1 and 1 of 1 (mark 100%). That misses.", "Undoped oxides' soft modes at room temperature, in r²SCAN+rVV10, PBEsol and the LDA: 11 values are off by a mean 17%, 27% and 15%, or with signs −14%, −27% and −9% (mark 15%). That misses.", "Undoped oxides' lattice constants at room temperature, in r²SCAN+rVV10, PBEsol and the LDA: 12 values are off by a mean 0.2%, 0.3% and 1.2%, or with signs −0.2%, −0.3% and −1.2% (mark 0.5%). That passes.", "Undoped oxides' optical permittivity, which for the first method is PBEsol's on its structure, in r²SCAN+rVV10, PBEsol and the LDA: 7 values are off by a mean 15%, 16% and 15%, or with signs 15%, 16% and 15% (mark 10%). That misses.", "Undoped oxides' gaps, mostly optical ones, in HSE06, the dielectric-dependent hybrid, r²SCAN+rVV10, PBEsol and the LDA: 18 values are off by a mean 8%, 6%, 29%, 42% and 40%, or with signs −2.6%, 3.0%, −29%, −42% and −40% (mark 10%); 11 changes are off by 38%, 20%, 38%, 48% and 43% of their mean size (mark 50%); the sign is right in 10, 11, 10, 9 and 10 of 11 (mark 80%). That passes.", "No superlattice has a check against measurements.", "Undoped SrTiO₃ is slightly ferroelectric here in r²SCAN+rVV10 and PBEsol, but not in the LDA, so a change that undoes this can raise its permittivity. The real crystal isn't polar even when cold, because of its ions' quantum motion, which is left out here.", "A ferroelectric cell's permittivity is that of one frozen domain. So a dopant or strain that makes it more polar can lower it here, and yet raise it at room temperature, by bringing the Curie point nearer. No such permittivity has a check against measurements.", "A finer k-mesh moved a soft mode's force constant by up to 0.1 eV/Å² in rutile, anatase and SrTiO₃, which is about 3% of a permittivity of 100, and 30% of one of 1,000. Equivalent axes can differ by as much. Four cases were repeated whole on finer meshes, which moved their gaps by under 1%.", "In the first 63 repeats in Quantum ESPRESSO, with other potentials, PBEsol's 1/ε differed by a median 3%. Soft crystals differed more: KTaO₃'s permittivity was about 330 here and 2,500 there, and BaO's 109 and 75.", "The learned potential slightly favours polar forms. Of the first 135 cells that were searched again from another seed, two ended lower, by 1 and 4 meV per formula unit. "], "doubts": ["Some of these results are doubtful; see the notes after them."], "static_permittivity_normal_to_the_layers": {"r²SCAN+rVV10": 59.9, "PBEsol": 67.0, "LDA": 56.8}, "static_permittivity_along_a_b_c": {"r²SCAN+rVV10": [72.7, 75.6, 32.1], "PBEsol": [88.1, 95.1, 35.6], "LDA": [85.5, 89.6, 33.9]}, "mean_static_permittivity": {"r²SCAN+rVV10": 60.1, "PBEsol": 72.9, "LDA": 69.7}, "principal_static_permittivities": {"r²SCAN+rVV10": [32.1, 59.8, 88.4], "PBEsol": [35.6, 66.8, 116], "LDA": [33.9, 56.8, 118]}, "optical_permittivity_along_a_b_c": {"PBEsol on the r²SCAN+rVV10 structure": [5.37, 5.38, 4.99], "PBEsol": [5.36, 5.39, 4.99], "LDA": [5.4, 5.44, 5.06]}, "normal to the layers": {"static_permittivity's_numerical_range": {"r²SCAN+rVV10": [57.7, 63.9], "PBEsol": [64.0, 74.3], "LDA": [54.8, 60.2]}, "permittivity_between_fields_of_±1_MV_per_cm": {"r²SCAN+rVV10": 60.3, "PBEsol": 66.6, "LDA": 56.9}, "polarisation_gained_in_each_field_uC_per_cm2": {"r²SCAN+rVV10": [5.25, 5.25], "PBEsol": [5.81, 5.81], "LDA": [4.95, 4.95]}, "energy_stored_in_each_field_J_per_cm3": {"r²SCAN+rVV10": [2.62, 2.62], "PBEsol": [2.89, 2.89], "LDA": [2.47, 2.47]}}, "soft_mode_along_a_b_c_per_cm": {"r²SCAN+rVV10": [131, 38, 131], "PBEsol": [36, 36, 71], "LDA": [34, 34, 110]}, "its_share_of_the_ions'_permittivity": {"r²SCAN+rVV10": [0.16, 0.15, 0.33], "PBEsol": [0.17, 0.3, 0.11], "LDA": [0.26, 0.33, 0.12]}, "the_cell's_lowest_and_highest_optical_vibration_per_cm": {"PBEsol": [36, 809]}, "gap_eV": {"r²SCAN+rVV10": 2.83, "PBEsol": 2.42, "LDA": 2.44, "HSE06": 3.95, "dielectric-dependent hybrid": 4.15}, "dielectric-dependent_hybrid's_share_of_exact_exchange": 0.191, "space_group": {"r²SCAN+rVV10": "P2, with a polar distortion", "PBEsol": "P2, with a polar distortion", "LDA": "P2, with a polar distortion"}, "a_b_c_A": {"r²SCAN+rVV10": [4.031, 4.037, 4.13], "PBEsol": [4.018, 4.03, 4.116], "LDA": [3.986, 4.002, 4.063]}, "angles_deg": {"r²SCAN+rVV10": [90.0, 90.0, 90.0], "PBEsol": [90.0, 90.0, 90.0], "LDA": [90.0, 90.0, 89.9]}, "volume_per_formula_unit_A3": {"r²SCAN+rVV10": 67.2, "PBEsol": 66.65, "LDA": 64.82}, "mean_polar_shift_of_Ti_along_a_b_c_A": {"r²SCAN+rVV10": [0.0, 0.0, 0.192], "PBEsol": [0.0, 0.0, 0.195], "LDA": [0.0, 0.0, 0.175]}, "polarisation_of_the_ions'_shifts_by_formal_charges_uC_per_cm2": {"r²SCAN+rVV10": 18.1, "PBEsol": 18.8, "LDA": 16.8}, "mean_angle_at_the_anions_that_join_octahedra_deg": {"r²SCAN+rVV10": 172.4, "PBEsol": 170.1, "LDA": 169.3}, "what_explains_them_in_r²SCAN+rVV10": {"by_element": {"Sr": {"mean_bond_A": 2.79, "shortest_bond_A": 2.583, "coordination": 10.8, "largest_shift_A": 0.21, "mean_PBEsol_born_charge_along_a_b_c_e": [2.53, 2.55, 2.6]}, "Ba": {"mean_bond_A": 2.893, "shortest_bond_A": 2.759, "coordination": 11.6, "largest_shift_A": 0.14, "mean_PBEsol_born_charge_along_a_b_c_e": [2.72, 2.75, 2.81]}, "Ti": {"mean_bond_A": 1.934, "shortest_bond_A": 1.815, "coordination": 5.2, "largest_shift_A": 0.23, "mean_PBEsol_born_charge_along_a_b_c_e": [6.4, 6.41, 5.04]}, "Zr": {"mean_bond_A": 2.082, "shortest_bond_A": 2.053, "coordination": 6.0, "largest_shift_A": 0.11, "mean_PBEsol_born_charge_along_a_b_c_e": [6.44, 6.44, 6.08]}, "O": {"largest_shift_A": 0.3, "mean_PBEsol_born_charge_along_a_b_c_e": [-3.02, -3.02, -2.75]}}, "framework's_bonds": {"ideal": 48, "lost": 0, "new": 0}, "valence_edge": {"over_the_mean_potential_at_the_oxygen_cores_eV": 122.06, "elements'_shares": {"O": 0.99}}, "conduction_edge": {"over_the_mean_potential_at_the_oxygen_cores_eV": 124.89, "elements'_shares": {"Ti": 0.8, "Zr": 0.13}}}, "changes": {"from": "perovskite SrTiO₃, stress-free", "1000 over the mean static permittivity": {"r²SCAN+rVV10": 15.1, "PBEsol": 10.6, "LDA": 12.9, "methods_agree_on_the_sign": "yes"}, "the gap, in eV": {"r²SCAN+rVV10": 0.45, "PBEsol": 0.3, "LDA": 0.46, "HSE06": 0.46, "dielectric-dependent hybrid": 0.73, "methods_agree_on_the_sign": "yes"}}, "r²SCAN+rVV10_structure": {"cell_A": [[4.031, -4.037, 0.0], [0.0, 0.0, 8.259], [-8.062, -8.073, 0.0]], "fractional_positions": {"Sr": "0.4994 0.0157 0.7601; 0.5007 0.5167 0.7567; 0.0006 0.0157 0.9899; 0.9993 0.5167 0.9933", "Ba": "0.9997 0.0026 0.5107; 0.0004 0.5020 0.5080; 0.5003 0.0026 0.2393; 0.4996 0.5020 0.2420", "Ti": "0.9988 0.2688 0.7586; 0.0012 0.7656 0.7574; 0.5012 0.2688 0.9914; 0.4988 0.7656 0.9926", "Zr": "0.5000 0.2501 0.5078; 0.5001 0.7520 0.5077; 0.0000 0.2501 0.2422; 0.9999 0.7520 0.2423", "O": "0.0130 0.9862 0.7556; 0.2500 0.2396 0.8750; 0.9870 0.4880 0.7679; 0.2500 0.7381 0.8750; 0.7500 0.2275 0.8750; 0.7500 0.7513 0.8750; 0.4922 0.9992 0.5260; 0.2396 0.2583 0.6370; 0.7602 0.2484 0.6369; 0.5074 0.4993 0.5034; 0.2401 0.7311 0.6367; 0.7609 0.7405 0.6366; 0.0078 0.9992 0.2240; 0.2500 0.2410 0.3750; 0.9926 0.4993 0.2466; 0.2500 0.7561 0.3750; 0.7500 0.2342 0.3750; 0.7500 0.7634 0.3750; 0.4870 0.9862 0.9944; 0.2604 0.2583 0.1130; 0.7398 0.2484 0.1131; 0.5130 0.4880 0.9821; 0.2599 0.7311 0.1133; 0.7391 0.7405 0.1134"}}, "notes_on_the_results": {"doubts": ["In r²SCAN+rVV10, PBEsol and the LDA the cell is polar, so its permittivity may be a frozen ferroelectric's, and far from that at room temperature.", "In r²SCAN+rVV10 a vibration is so flat that the space group, and the directions of any tilts or polarisation, aren't settled."]}, "run_times": ["a search with the learned potential PET-MAD, 3 runs (20 to 40 atoms): 70 to 446 s each on 16 vCPUs (AMD EPYC, Intel Xeon).", "PBEsol relaxation in VASP, 4 runs (40 atoms): 314 to 1,192 s each on 32 vCPUs (AMD EPYC, Intel Xeon).", "PBEsol forces on displaced atoms in VASP, 7 runs (40 atoms): 1,738 to 3,434 s each on 32 vCPUs (AMD EPYC, Intel Xeon).", "r²SCAN+rVV10 relaxation in VASP, 2 runs (40 atoms): 1,110 to 1,610 s each on 32 vCPUs (AMD EPYC).", "PBEsol permittivity and Born charges by perturbation theory in VASP, 2 runs (40 atoms): 2,124 to 2,394 s each on 32 vCPUs (AMD EPYC).", "r²SCAN+rVV10 forces on displaced atoms in VASP, 7 runs (40 atoms): 932 to 2,141 s each on 32 vCPUs (AMD EPYC, Intel Xeon).", "r²SCAN+rVV10 relaxation under constant forces in VASP, 3 runs (40 atoms): 650 to 1,760 s each on 32 vCPUs (AMD EPYC, Intel Xeon).", "r²SCAN+rVV10 levels on a fine mesh in VASP (40 atoms): 546 s on 32 vCPUs (Intel Xeon).", "PBEsol relaxation under constant forces in VASP (40 atoms): 587 s on 32 vCPUs (AMD EPYC).", "PBEsol levels on a fine mesh in VASP, 2 runs (40 atoms): 356 to 432 s each on 32 vCPUs (AMD EPYC).", "LDA relaxation in VASP (40 atoms): 497 s on 32 vCPUs (Intel Xeon).", "LDA forces on displaced atoms in VASP, 3 runs (40 atoms): 541 to 1,628 s each on 32 vCPUs (AMD EPYC).", "LDA permittivity and Born charges by perturbation theory in VASP (40 atoms): 2,052 s on 32 vCPUs (AMD EPYC).", "LDA relaxation under constant forces in VASP (40 atoms): 515 s on 32 vCPUs (AMD EPYC).", "LDA levels on a fine mesh in VASP (40 atoms): 357 s on 32 vCPUs (AMD EPYC).", "HSE06 single point in VASP, 3 runs (20 to 40 atoms): 317 to 537 s each on 32 vCPUs (AMD EPYC, Intel Xeon).", "dielectric-dependent hybrid single point in VASP (40 atoms): 890 s on 32 vCPUs (AMD EPYC).", "PBEsol relaxation in VASP, 6 runs (20 atoms): 125 to 1,376 s each on 16 vCPUs (AMD EPYC, Intel Xeon).", "PBEsol forces on displaced atoms in VASP, 3 runs (20 atoms): 1,087 to 1,289 s each on 16 vCPUs (AMD EPYC).", "r²SCAN+rVV10 relaxation in VASP, 4 runs (20 atoms): 293 to 1,271 s each on 16 vCPUs (AMD EPYC, Intel Xeon).", "PBEsol permittivity and Born charges by perturbation theory in VASP, 2 runs (20 atoms): 784 to 1,308 s each on 16 vCPUs (AMD EPYC).", "r²SCAN+rVV10 forces on displaced atoms in VASP, 5 runs (20 atoms): 593 to 1,099 s each on 16 vCPUs (AMD EPYC).", "LDA relaxation in VASP, 2 runs (20 atoms): 296 to 856 s each on 16 vCPUs (AMD EPYC).", "LDA forces on displaced atoms in VASP, 3 runs (20 atoms): 135 to 508 s each on 16 vCPUs (AMD EPYC).", "PBEsol levels on a fine mesh in VASP, 2 runs (20 atoms): 147 to 176 s each on 16 vCPUs (AMD EPYC, Intel Xeon)."]}